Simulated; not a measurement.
{"formula": "VSn", "space_group": "I4/mmm", "property": "relaxed structure and formation energy", "method": {"name": "r²SCAN", "program": "dft", "known_error": "On magnetic metals in our tests, it missed measured formation enthalpies by 0.08 eV per atom and volumes by 2% on average. Its competing phases and elements may have used any of our builds. Put on one zero, their energies agreed within 0.13 meV per atom in nine of ten, but about one magnetic run in fifty ended in another state."}, "notes": ["A learned potential took the relaxation's first steps, and DFT finished it. No distortion of lower symmetry was looked for, except any that an order of spins or orbitals brings, so the crystal may be unstable against one.", "The values with spin–orbit coupling rest on a further run, with no atom moved and the spins started along c. All the others leave it out.", "The hull is built from a list of measured and predicted phases of these elements, in the same method. Most of those were relaxed by a learned potential and then loosely by DFT, which in a few left the potential's cell as it was.", "In our tests the cohesive energies of 22 transition metals missed by 0.4 eV per atom on average, and a compound carries its elements' errors in proportion.", "The states at the Fermi level are averaged over about 0.1 eV.", "The formation energy is relative to bcc V and grey Sn.", "r²SCAN puts grey tin, the reference for Sn, about 0.1 eV per atom too far below white tin, the metal (against the real difference in Mehl et al., arXiv:2010.07168). So a metal's formation energy can be about 0.1 eV too high for each Sn atom, as our fit to measured intermetallics also finds, with a wide scatter. That changes its energy above the hull only where elemental Sn is a competing phase.", "r²SCAN can give a metal moments that are too large, or that the real one lacks, and can choose the wrong order."], "caution": "Some of these results are doubtful; see the notes after them.", "values": {"formation_energy_eV_per_atom": -0.05, "energy_above_hull_meV_per_atom": 77, "cohesive_energy_eV_per_atom": 4.02, "band_gap_eV": 0.0, "states_at_fermi_level_per_eV_per_atom": 0.55, "unenhanced_sommerfeld_coefficient_mJ_per_K2_per_mol_of_atoms": 1.31, "density_g_per_cm3": 7.18, "volume_Å3_per_atom": 19.62, "magnetic_order": "antiferromagnetic", "kind_of_order_is_decided_in_this_method": true, "net_moment_μB_per_formula_unit": 0.0, "formation_energy_with_spin_orbit_eV_per_atom": -0.049, "band_gap_with_spin_orbit_eV": 0.0, "states_at_fermi_level_with_spin_orbit_per_eV_per_atom": 0.55, "dimensions_of_bonding": 3, "is_polar": false, "nearest_neighbours_Å": {"V–V": 2.62, "V–Sn": 2.82}, "neighbours": {"V": "8 V (4 at 2.62 and 4 at 3.26 Å) and 5 Sn (4 at 2.82 and 1 at 2.88 Å)", "Sn": "5 V (4 at 2.82 and 1 at 2.88 Å) and 5 Sn (1 at 2.89 and 4 at 3.26 Å)"}, "lowest_mixture_of_other_formulas": [{"formula": "V2Sn", "space_group": "I4/mmm", "share_of_atoms": 0.75, "formation_energy_eV_per_atom": -0.17, "structure_is_from": "OQMD"}, {"formula": "Sn", "share_of_atoms": 0.25}], "energy_above_that_mixture_meV_per_atom": 77}, "structure": {"cell": {"a": 3.255, "c": 14.812}, "sites": [["V", "4e", 0, 0, 0.2079], ["Sn", "4e", 0, 0, 0.4026]], "relaxed_in": "r²SCAN", "before_relaxation": {"source": "a calculated one from the Alexandria database", "space_group": "I4/mmm", "cell": {"a": 3.206, "c": 15.076}, "sites": [["V", "4e", 0, 0, 0.2129], ["Sn", "4e", 0, 0, 0.4043]]}}, "notes_on_the_results": {"notes": ["Another structure of this formula, one built by analogy with a form of CoSn, in space group P6/mmm, lies 70 meV per atom below the crystal. That structure has a formation energy of −0.120 eV per atom and 20.5 Å³ per atom, and is listed with 6 atoms in its primitive cell. On its own mesh of k-points, that structure's gap is zero in r²SCAN.", "The relaxed crystal is itself among the listed phases, one from Alexandria."]}, "run_times": {"relaxation_and_ground_state": ["The learned potential PET-OMat, first guess at the structure, which DFT may not use (4 atoms): 8 s on 4 vCPUs (Intel Xeon).", "r²SCAN single point, 20 runs: from 3 s (4 atoms, 512 k-points, spin-polarised, light settings) to 26 s (8 atoms, 288 k-points, spin-polarised, light settings) on 4 vCPUs, summing to 3.5 min.", "r²SCAN relaxation, 8 runs: from 12 s (4 atoms, 512 k-points, spin-polarised, 5 steps) to 65 s (4 atoms, 2,700 k-points, 6 steps) on 4 vCPUs, summing to 3.9 min.", "r²SCAN single point with band energies (4 atoms, 2,700 k-points, bands at 255 k-points, spin-polarised): 33 s on 4 vCPUs (Intel Xeon 6975P-C).", "r²SCAN single point with density of states (4 atoms, 1,944 k-points, spin-polarised): 21 s on 4 vCPUs (AMD EPYC 9R45).", "r²SCAN+SOC single point with density of states (4 atoms, 1,944 k-points): 10 min on 4 vCPUs (AMD EPYC 7R43).", "Together these used 74 vCPU-minutes."]}}